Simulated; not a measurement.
{"formula": "TiGe2O6", "space_group": "C2/c", "property": "point defect", "of": {"defect": "Al on Ti's site"}, "method": {"name": "DD-RSH-CAM supercell at one k-point, with the atoms held where r²SCAN left them after a search in PBEsol, and corrected for its size", "program": "VASP 6.6.1, with our DFT code for the band gap and the permittivities, and pydefect 0.10.1 for the correction", "known_error": "Four deep acceptors' levels were 0.4 to 1.2 eV deeper than measured."}, "notes": ["Charges from +1 to −1 were calculated, in a supercell of 72 atoms whose images lie 10.0 Å apart. There, at one mean-value k-point, away from Γ, VASP relaxed ten defect structures with PBEsol, and then, with r²SCAN, the best at each charge that the defect held. A relaxation stops, often at its first step in the second functional, once it is predicted to gain under 4 meV more in the first or 8 meV in the second, and that gain is counted. One that runs out of steps may have up to 50 meV left. The size correction (after Kumagai and Oba) uses a static permittivity of 9.3 to 13.0 by axis.", "VASP then ran DD-RSH-CAM on four of the defect's structures and on the perfect cell, with the atoms held. Those are the states that were stable in r²SCAN or might become so, and the hybrid hasn't tested any other charge. The valence-band top is the perfect cell's highest level, moved by r²SCAN's step from its k-point to the true top, and the gap of 7.1 eV is DD-RSH-CAM's by our DFT code. DD-RSH-CAM's share of exact exchange falls from 100% at short range to 27% at long range, which is the inverse of the crystal's electronic permittivity, and is half way between at 0.4 Å. Where a band edge is made of d levels whose shell isn't full, DD-RSH-CAM's gap can be far too wide: by 1 to 3 eV in the monoxides from MnO to NiO (Liu et al., 2020, J. Phys.: Condens. Matter 32, 015502). In our tests it is 0.7 eV too wide in TiO₂, whose shell is empty, and in LiCoO₂, whose cobalt has no moment, it is 6.5 eV where HSE06 gives 4.2.", "This Al has no valence electron left to give once the defect's charge is −1, so at +1 the further holes are on the host's atoms. Only the nearest neighbours are listed, so longer bonds may be left out.", "The remaining notes are on the crystal's structure and ground state.", "In a wide-gap oxide of Ti, V, Nb, Ta, Mo or W, the gap in r²SCAN is typically 0 to 15% below the measured edge of absorption, by our tests."], "caution": "Some of these results are doubtful; see the notes after them.", "structure": {"cell": {"a": 9.968, "b": 8.89, "c": 5.554, "beta": 109.84}, "sites": [["Ti", "4e", 0, 0.1019, 0.25], ["Ge", "8f", 0.2049, 0.4139, 0.2571], ["O", "8f", 0.1075, 0.0681, 0.6252], ["O", "8f", 0.1346, 0.4768, 0.9442], ["O", "8f", 0.1418, 0.23, 0.2448]], "relaxed_in": "r²SCAN", "starting_structure": "a calculated one from the Alexandria database"}, "values": {"host_band_gap_eV": 7.14, "stable_charges": [1, 0, -1], "transition_levels": [{"charges": "+1/0", "above_valence_band_eV": 2.17, "below_conduction_band_eV": 4.97}, {"charges": "0/-1", "above_valence_band_eV": 2.74, "below_conduction_band_eV": 4.4}]}, "ground_state": {"method": "r²SCAN", "program": "our DFT code", "energy_above_hull_meV_per_atom": 51, "magnetic_order": "none"}, "notes_on_the_results": {"notes": ["As the Fermi level rises through the gap, the defect's charge goes from +1 to 0, then −1. (+1/0) lies 2.17 eV above the valence-band top and 4.97 eV below the conduction-band bottom. (0/−1) lies 2.74 eV above the valence-band top and 4.40 eV below the conduction-band bottom.", "Counting from the valence-band top, the study from r²SCAN's energies, in HSE06's gap of 5.1 eV, has (+1/0) unsettled at 0.66 eV; (0/−1) at 1.71 eV. That puts (0/−1) 3.42 eV below HSE06's conduction-band bottom. That study's energy at a charge of 0 isn't plain r²SCAN's, whose self-interaction tends to spread a carrier. The trapped hole's energy is taken from its orbital, as calculated in the same structure without that carrier.", "At a charge of −1, it has 6 O at 1.85 to 2.00 Å, where Ti had 6 O at 1.82 to 2.10 Å. At a charge of 0, with one unpaired electron and 87% of the atoms' spin on one O, it has 6 O at 1.83 to 1.97 Å, where Ti had 6 O at 1.82 to 2.10 Å. At a charge of +1, it has 6 O at 1.81 to 1.96 Å, where Ti had 6 O at 1.82 to 2.10 Å, and lies 0.3 Å off the site, and 2 O atoms have moved 0.9 Å off their sites, and two O have formed a bond of 1.52 Å.", "At a charge of 0, DD-RSH-CAM leaves a force of 1.3 eV/Å, net of any in the perfect cell, on an atom, so that state might gain up to some tenths of an eV by relaxing. With self-interaction taken out, the study in r²SCAN traps a hole 1.71 eV from the valence-band top, at a charge of 0. Methods can differ by half an eV or more on such a carrier, even on one structure.", "In the study in r²SCAN, the last hole at a charge of +1 is bound hardly more deeply, if at all, than one that traps itself in the perfect crystal, which gains 0.80 eV with its self-interaction avoided. So it may belong or pass to the host, and that charge may not be stable."]}, "run_times": {"this_property": ["Our DFT code, r²SCAN DFPT permittivity and Born charges with their ground state (18 atoms, 36 k-points, further k-points of its own for the field's response): 14 s on 16 vCPUs (AMD EPYC).", "Our DFT code, RPA@r²SCAN dielectric matrix at one q-point with its ground state (18 atoms, 2 k-points, 966 empty bands, 150 eV screening cutoff): 19 s on 16 vCPUs (AMD EPYC).", "Our DFT code, DD-RSH-CAM single point (18 atoms, 30 k-points): 43 s on 16 vCPUs (AMD EPYC).", "Our DFT code, DD-RSH-CAM's screened stand-in single point with band energies (18 atoms, 30 k-points, bands at 3 k-points): 77 s on 16 vCPUs (AMD EPYC).", "Our DFT code, r²SCAN single point (18 atoms, 36 k-points): 8 s on 4 vCPUs (AMD EPYC).", "Our DFT code, HSE06 single point with band energies (18 atoms, 30 k-points, bands at 3 k-points): 69 s on 16 vCPUs (AMD EPYC).", "Our DFT code, r²SCAN single point with band energies (18 atoms, 90 k-points, bands at 4 k-points): 14 s on 4 vCPUs (AMD EPYC).", "Our DFT code, r²SCAN DFPT Γ-point phonons, permittivity and Born charges with their ground state (18 atoms, 36 k-points, further k-points of its own for the field's response): 34 s on 16 vCPUs (AMD EPYC).", "pydefect, finite-size charge corrections, 18 runs: 1 to 4 s each on 4 vCPUs (AMD EPYC), summing to 42 s.", "Its runs, timed or not, include those on the perfect crystal, and the semilocal search for the defect's structures."]}}